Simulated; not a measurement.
{"formula": "CaSi2O5", "space_group": "P-1", "property": "surface energy and band edges", "of": {"face": "(0 1 0)", "terminations": ["O, with O (out of SiO2) at 0.64 Å, Si at 1.04 Å, O at 1.19 Å, SiO at 1.40 Å, O at 1.64 Å and Ca at 2.51 Å beneath it as cut", "O, with SiO (out of SiO2) at 1.41 Å, O at 1.68 Å and Ca at 2.43 Å beneath it as cut"]}, "method": {"name": "r²SCAN on a slab", "program": "dft"}, "notes": ["The cut isn't flat, but goes round some atoms.", "The cut breaks 16.4 Ca–O (2.30 to 2.92 Å) and 8.2 Si–O (1.74 to 1.84 Å) bonds per nm², for the two new faces together.", "The slab's two sides differ, so its energy and stress are their means, and any pair of numbers is in the order of the terminations.", "The slab is bare and stoichiometric. A learned potential (PET-OMat) chose its cut.", "The remaining notes are on the crystal's structure and ground state.", "The measured crystal that matches it was made under high pressure, and may be only metastable at normal pressure.", "The gap in r²SCAN is typically 20 to 30% too narrow, by our tests."], "caution": "Some of these results are doubtful; see the notes after them.", "values": {"mean_surface_energy_J_per_m2": null, "ionisation_energy_eV": null, "electron_affinity_eV": null}, "structure": {"cell": {"a": 6.52, "b": 7.243, "c": 7.55, "alpha": 69.52, "beta": 81.62, "gamma": 84.79}, "sites": [["Ca", "2i", 0.113, 0.5291, 0.2134], ["Ca", "2i", 0.318, 0.9587, 0.3202], ["Si", "1a", 0, 0, 0], ["Si", "1h", 0.5, 0.5, 0.5], ["Si", "2i", 0.1581, 0.1841, 0.5785], ["Si", "2i", 0.3, 0.7468, 0.778], ["Si", "2i", 0.3739, 0.3015, 0.93], ["O", "2i", 0.025, 0.8477, 0.2417], ["O", "2i", 0.0696, 0.199, 0.387], ["O", "2i", 0.1204, 0.8054, 0.9339], ["O", "2i", 0.2167, 0.496, 0.9002], ["O", "2i", 0.2496, 0.3998, 0.5386], ["O", "2i", 0.2537, 0.1002, 0.9853], ["O", "2i", 0.3263, 0.9985, 0.6338], ["O", "2i", 0.3846, 0.6893, 0.5809], ["O", "2i", 0.4499, 0.6573, 0.2554], ["O", "2i", 0.4779, 0.2761, 0.1231]], "relaxed_in": "r²SCAN", "starting_structure": "a measured one from the Crystallography Open Database", "slab": {"atoms": 96, "thickness_A": 20.3, "surface_cell": {"a": 6.52, "b": 7.55, "gamma": 98.4}}}, "ground_state": {"method": "r²SCAN", "program": "dft", "energy_above_hull_meV_per_atom": 62, "magnetic_order": "none"}, "notes_on_the_results": {"notes": ["As cut, the slab has an electric field inside, from a polar cut or from charge that passes between its sides, and it wasn't relaxed. Another termination of this face needn't have one. Such a field tilts a slab's levels, and makes its energy depend on its thickness. So its figures are unreliable, and none is given as a value."], "on_the_method": {"known_error": "None applies, since it gives no value."}}, "run_times": {"this_property": ["The learned potential PET-OMat, first guess at the structure, which DFT may not use (32 atoms): 10 s on 4 vCPUs (Intel Xeon).", "The learned potential PET-OMat, screening and relaxations of candidate slabs, 6 runs: from 6.1 min (at most 128 atoms, 1 face) to 16 min (at most 128 atoms, 16 faces) on 16 vCPUs, summing to 54 min.", "r²SCAN relaxation in a fixed cell, 7 runs (cell with vacuum): from 25 s (64 atoms, 6 k-points, 6 steps) to 3.2 min (128 atoms, 4 k-points, 6 steps) on 16 vCPUs, summing to 9.2 min.", "r²SCAN single point, 2 runs: 15 s (32 atoms, 48 k-points) and 2.2 min (128 atoms, 6 k-points, cell with vacuum) on 4 vCPUs.", "r²SCAN single point, 19 runs: from 7 s (32 atoms, 36 k-points) to 5.7 min (96 atoms, 72 k-points, cell with vacuum) on 16 vCPUs (AMD EPYC), summing to 21 min.", "r²SCAN single point with band energies, 3 runs (cell with vacuum): from 61 s (96 atoms, 12 k-points, bands at 20 k-points) to 3.8 min (192 atoms, 6 k-points, bands at 17 k-points) on 16 vCPUs (AMD EPYC), summing to 6.5 min.", "r²SCAN single point with band energies, 2 runs (32 atoms, bands at 1 k-point): 13 s (18 k-points) and 14 s (24 k-points) on 4 vCPUs.", "HSE06 single point with band energies (32 atoms, 18 k-points, bands at 2 k-points): 30 s on 16 vCPUs (Intel Xeon).", "HSE06 single point, 2 runs (64 atoms, 4 k-points, cell with vacuum): 9.9 to 11 min each on 16 vCPUs (AMD EPYC).", "Together these used 30 vCPU-hours.", "These runs were for 6 cuts of its faces together."]}}